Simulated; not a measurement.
{"formula": "Ti2V2Al", "space_group": "C2/m", "property": "plasma frequency and Fermi velocity", "method": {"name": "r²SCAN", "program": "The DFT code and BoltzTraP2 26.3.1", "known_error": "In our tests on 28 metals, its plasma frequencies missed the measured ones by 13% in the median and were mostly too high, most of all in the magnets Fe and FeSn, at 1.7 and 2.6 times the measured."}, "notes": ["BoltzTraP2 interpolated the bands from 368 irreducible k-points. The sums over the Fermi surface are at 300 K, without spin–orbit coupling. The plasma frequency is Drude's, unscreened. All electrons are taken to have one mean free path λ, which isn't calculated. Correlations that make electrons heavier are left out.", "These are the figures of the magnetic order that is given, and can change much with that order.", "The remaining notes are on the crystal's structure and ground state.", "r²SCAN can give a metal moments that are too large, or that the real one lacks, and can choose the wrong order."], "caution": "The crystal's structure or ground state is in some doubt; see the notes after the results.", "structure": {"cell": {"a": 12.976, "b": 4.349, "c": 2.793, "beta": 96.61}, "sites": [["Ti", "4i", 0.3909, 0, 0.5523], ["V", "4i", 0.2041, 0, 0.8318], ["Al", "2a", 0, 0, 0]], "relaxed_in": "r²SCAN", "starting_structure": "a calculated one from the Alexandria database"}, "values": {"plasma_frequency_eV": 2.28, "rms_fermi_velocity_1e5_m_per_s": 2.47, "resistivity_times_mean_free_path_1e-16_ohm_m2": 24.7, "lowest_plasma_frequency_eV": 1.81, "highest_plasma_frequency_eV": 2.68, "resistivity_times_mean_free_path_along_best_axis_1e-16_ohm_m2": 18.4, "resistivity_times_mean_free_path_along_worst_axis_1e-16_ohm_m2": 37.7}, "ground_state": {"method": "r²SCAN", "program": "dft", "energy_above_hull_meV_per_atom": 67, "magnetic_order": "antiferromagnetic"}, "notes_on_the_results": {"notes": ["The plasma frequency is 2.68 eV along b, 2.25 at 32° from [10−1] and 1.81 at 34° from [101], with a root mean square of 2.28. On their own k-mesh, these sums have 0.51 states per eV and atom at the Fermi level.", "The resistivity times λ is 18.4 × 10⁻¹⁶ Ω m² along b, 24.7 at 32° from [10−1] and 37.7 at 34° from [101], with a harmonic mean of 24.7.", "The remaining notes are on the crystal's structure and ground state.", "Another structure of this formula, one built by analogy with a form of Ti₂V₂Rh, in space group I4/mmm, lies 27 meV per atom below the crystal."]}, "run_times": {"this_property": ["r²SCAN single point with band energies, 3 runs (10 atoms, 576 k-points, spin-polarised): from 28 s (bands at 148 k-points) to 51 s (bands at 320 k-points) on 16 vCPUs (Intel Xeon), summing to 2.1 min.", "BoltzTraP2, band interpolation and Boltzmann transport, 2 runs (10 atoms): 4 s (12 bands, 148 irreducible k-points) and 5 s (14 bands, 368 irreducible k-points) on 4 vCPUs (Intel Xeon).", "Together these used 34 vCPU-minutes."]}}